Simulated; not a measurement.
{"formula": "CaCuGe3", "space_group": "C2/m", "property": "relaxed structure and formation energy", "method": {"name": "r²SCAN", "program": "dft", "known_error": "On alloys and other crystals with few anions or none in our tests, it missed measured formation enthalpies by 0.05 eV per atom and volumes by 1.5% on average. Its competing phases and elements may have used any of our builds. Put on one zero, their energies agreed within 0.13 meV per atom in nine of ten, but about one magnetic run in fifty ended in another state."}, "notes": ["The hull is built from a list of measured and predicted phases of these elements, in the same method. Most of those were relaxed by a learned potential and then loosely by DFT, which in a few left the potential's cell as it was.", "In our tests the cohesive energies of 22 transition metals missed by 0.4 eV per atom on average, and a compound carries its elements' errors in proportion.", "The states at the Fermi level are averaged over about 0.1 eV.", "A label such as Ge1 counts that element's sites, in the structure's order.", "The formation energy is relative to fcc Ca, fcc Cu and diamond Ge."], "values": {"formation_energy_eV_per_atom": -0.311, "energy_above_hull_meV_per_atom": 64, "cohesive_energy_eV_per_atom": 3.83, "band_gap_eV": 0.0, "states_at_fermi_level_per_eV_per_atom": 0.26, "unenhanced_sommerfeld_coefficient_mJ_per_K2_per_mol_of_atoms": 0.61, "density_g_per_cm3": 5.56, "volume_Å3_per_atom": 19.2, "magnetic_order": "none", "dimensions_of_bonding": 3, "is_polar": false, "nearest_neighbours_Å": {"Cu–Ge": 2.35, "Ca–Ge": 3.1}, "neighbours": {"Ca": "10 Ge at 3.10 to 3.37 Å and 4 Cu (2 at 3.13 and 2 at 3.28 Å)", "Cu": "5 Ge at 2.35 to 2.46 Å and 4 Ca (2 at 3.13 and 2 at 3.28 Å)", "Ge1": "2 Cu at 2.46 Å, 3 Ge (1 at 2.46 and 2 at 2.77 Å) and 2 Ca at 3.10 and 3.37 Å [2 more Ge at 3.16 Å]", "Ge2": "2 Cu at 2.37 and 2.45 Å, 3 Ge (1 at 2.46 and 2 at 2.77 Å) and 2 Ca at 3.23 Å [2 more Ge at 3.16 Å]", "Ge3": "1 Cu at 2.35 Å, 2 Ge at 2.49 Å and 6 Ca (2 at 3.15, 2 at 3.17 and 2 at 3.25 Å)"}, "lowest_mixture_of_other_formulas": [{"formula": "Ca2CuGe3", "space_group": "Fmmm", "share_of_atoms": 0.4, "formation_energy_eV_per_atom": -0.593, "structure_is_from": "Alexandria"}, {"formula": "CaCu2Ge2", "space_group": "I4/mmm", "share_of_atoms": 0.333, "formation_energy_eV_per_atom": -0.414, "structure_is_from": "the Materials Project"}, {"formula": "Ge", "share_of_atoms": 0.267}], "energy_above_that_mixture_meV_per_atom": 64}, "structure": {"cell": {"a": 21.944, "b": 4.202, "c": 4.165, "beta": 90.14}, "sites": [["Ca", "4i", 0.0819, 0, 0.2532], ["Cu", "4i", 0.3618, 0, 0.2728], ["Ge", "4i", 0.1947, 0, 0.8047], ["Ge", "4i", 0.3065, 0, 0.7608], ["Ge", "4i", 0.4689, 0, 0.2499]], "relaxed_in": "r²SCAN", "before_relaxation": {"source": "a calculated one from the Alexandria database", "space_group": "C2/m", "cell": {"a": 22.238, "b": 4.213, "c": 4.229, "beta": 90.21}, "sites": [["Ca", "4i", 0.0809, 0, 0.253], ["Cu", "4i", 0.3627, 0, 0.2687], ["Ge", "4i", 0.1945, 0, 0.8033], ["Ge", "4i", 0.3067, 0, 0.7559], ["Ge", "4i", 0.4695, 0, 0.2492]]}}, "notes_on_the_results": {"notes": ["DFT reaches this structure both by itself and after a learned potential has taken the relaxation's first steps. No distortion of lower symmetry was looked for, except any that an order of spins or orbitals brings, so the crystal may be unstable against one.", "Another structure of this formula, one from Alexandria in space group P2/m, lies 3 meV per atom below the crystal, which counts as a tie, and has nearly the same volume.", "No moments survive from a start with parallel spins."]}, "run_times": {"relaxation_and_ground_state": ["The learned potential PET-MAD, first guess at the structure, which DFT may not use (10 atoms): 11 s on 4 vCPUs (Intel Xeon).", "r²SCAN single point, 3 runs (10 atoms): from 22 s (196 k-points, light settings) to 25 s (49 k-points, spin-polarised) on 4 vCPUs (Intel Xeon), summing to 71 s.", "r²SCAN single point, 2 runs (10 atoms): 13 s (196 k-points, spin-polarised, light settings) and 21 s (480 k-points) on 16 vCPUs (Intel Xeon).", "r²SCAN relaxation, 2 runs (10 atoms): 18 s (80 k-points, 5 steps) and 26 s (196 k-points, 8 steps) on 16 vCPUs (Intel Xeon).", "r²SCAN single point with band energies (10 atoms, 240 k-points, bands at 303 k-points): 30 s on 16 vCPUs (Intel Xeon).", "Together these used 34 vCPU-minutes."]}}